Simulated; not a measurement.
{"formula": "Sr2Mg3ZnSn4", "space_group": "P-4m2", "property": "relaxed structure and formation energy", "method": {"name": "r²SCAN", "program": "dft", "known_error": "On alloys and other crystals with few anions or none in our tests, it missed measured formation enthalpies by 0.05 eV per atom and volumes by 1.5% on average. Its competing phases and elements may have used any of our builds. Put on one zero, their energies agreed within 0.13 meV per atom in nine of ten, but about one magnetic run in fifty ended in another state."}, "notes": ["A learned potential took the relaxation's first steps, and DFT finished it. No distortion of lower symmetry was looked for, except any that an order of spins or orbitals brings, so the crystal may be unstable against one.", "The values with spin–orbit coupling rest on a further run, with no atom moved. All the others leave it out.", "The hull is built from a list of measured and predicted phases of these elements, in the same method. Most of those were relaxed by a learned potential and then loosely by DFT, which in a few left the potential's cell as it was.", "The states at the Fermi level are averaged over about 0.1 eV.", "A label such as Mg1 counts that element's sites, in the structure's order.", "Our list of phases has no other structure of this formula, so none was compared.", "r²SCAN puts grey tin, the reference for Sn, about 0.1 eV per atom too far below white tin, the metal (against the real difference in Mehl et al., arXiv:2010.07168). So a metal's formation energy can be about 0.1 eV too high for each Sn atom, as our fit to measured intermetallics also finds, with a wide scatter. That changes its energy above the hull only where elemental Sn is a competing phase."], "structure": {"cell": {"a": 4.738, "c": 12.039}, "sites": [["Sr", "2g", 0, 0.5, 0.2428], ["Mg", "1a", 0, 0, 0], ["Mg", "2g", 0, 0.5, 0.639], ["Zn", "1b", 0.5, 0.5, 0], ["Sn", "1c", 0.5, 0.5, 0.5], ["Sn", "1d", 0, 0, 0.5], ["Sn", "2g", 0, 0.5, 0.8674]], "relaxed_in": "r²SCAN", "before_relaxation": {"source": "a calculated one from the Alexandria database", "space_group": "P-4m2", "cell": {"a": 4.773, "c": 12.089}, "sites": [["Sr", "2g", 0, 0.5, 0.2455], ["Mg", "1a", 0, 0, 0], ["Mg", "2g", 0, 0.5, 0.6381], ["Zn", "1b", 0.5, 0.5, 0], ["Sn", "1c", 0.5, 0.5, 0.5], ["Sn", "1d", 0, 0, 0.5], ["Sn", "2g", 0, 0.5, 0.8675]]}}, "values": {"formation_energy_eV_per_atom": -0.437, "energy_above_hull_meV_per_atom": 56, "cohesive_energy_eV_per_atom": 2.76, "band_gap_eV": 0.0, "states_at_fermi_level_per_eV_per_atom": 0.18, "unenhanced_sommerfeld_coefficient_mJ_per_K2_per_mol_of_atoms": 0.42, "density_g_per_cm3": 4.84, "volume_Å3_per_atom": 27.03, "magnetic_order": "none", "formation_energy_with_spin_orbit_eV_per_atom": -0.437, "band_gap_with_spin_orbit_eV": 0.0, "states_at_fermi_level_with_spin_orbit_per_eV_per_atom": 0.18, "dimensions_of_bonding": 3, "is_polar": false, "nearest_neighbours_Å": {"Mg–Sn": 2.75, "Zn–Sn": 2.86, "Sr–Sn": 3.6}, "neighbours": {"Sr": "8 Sn (4 at 3.60 and 4 at 3.90 Å), 6 Mg (4 at 3.64 and 2 at 3.76 Å) and 2 Zn at 3.76 Å [1 more Sn at 4.52 Å]", "Mg1": "4 Sn at 2.86 Å, 4 Zn at 3.35 Å and 4 Sr at 3.76 Å", "Mg2": "5 Sn (1 at 2.75 and 4 at 2.90 Å) and 4 Sr at 3.64 Å", "Zn": "4 Sn at 2.86 Å, 4 Mg at 3.35 Å and 4 Sr at 3.76 Å", "Sn1 and Sn2": "4 Mg at 2.90 Å, 4 Sn at 3.35 Å and 4 Sr at 3.90 Å [distorted cuboctahedron]", "Sn3": "3 Mg (1 at 2.75 and 2 at 2.86 Å), 2 Zn at 2.86 Å and 4 Sr at 3.60 Å"}, "lowest_mixture_of_other_formulas": [{"formula": "SrMg2Sn2", "space_group": "I4/mmm", "share_of_atoms": 0.5, "formation_energy_eV_per_atom": -0.506, "structure_is_from": "OQMD"}, {"formula": "SrMgZnSn2", "space_group": "P4/nmm", "share_of_atoms": 0.5, "formation_energy_eV_per_atom": -0.478, "structure_is_from": "OQMD"}], "energy_above_that_mixture_meV_per_atom": 56}, "notes_on_the_results": {"notes": ["The formation energy is relative to fcc Sr (ferromagnetic in r²SCAN, unlike the real metal; the moments lower that metal by about 8 meV per Sr atom), hcp Mg, hcp Zn and grey Sn.", "No moments survive from a start with parallel spins.", "It has no gap, as the valence and conduction bands overlap, by at least 0.52 eV.", "With spin–orbit coupling it has no gap, as the valence and conduction bands overlap by at least 0.59 eV. Without it there is none, as they overlap by at least 0.52 eV. The two overlaps come from different k-points, so a change in them needn't all be the coupling's."]}, "run_times": {"relaxation_and_ground_state": ["The learned potential PET-MAD, first guess at the structure, which DFT may not use (10 atoms): 10 s on 4 vCPUs (AMD EPYC).", "r²SCAN single point, 4 runs (10 atoms): from 7 s (128 k-points, light settings) to 24 s (324 k-points) on 4 vCPUs (AMD EPYC), summing to 55 s.", "r²SCAN relaxation (10 atoms, 144 k-points, 5 steps): 10 s on 16 vCPUs (AMD EPYC).", "r²SCAN single point with band energies, 2 runs (10 atoms, 196 k-points): 14 s (bands at 104 k-points) and 19 s (bands at 272 k-points) on 16 vCPUs (AMD EPYC).", "r²SCAN single point with band energies, 2 runs (10 atoms, 196 k-points): 19 s (bands at 14 k-points) and 22 s (bands at 29 k-points) on 4 vCPUs (AMD EPYC).", "r²SCAN single point with density of states (10 atoms, 72 k-points, 576-point k-mesh for the density of states): 28 s on 4 vCPUs (AMD EPYC).", "r²SCAN+SOC single point with density of states (10 atoms, 72 k-points, 576-point k-mesh for the density of states): 27 s on 16 vCPUs (AMD EPYC).", "r²SCAN+SOC single point with band energies (10 atoms, 72 k-points, bands at 12 k-points): 12 s on 16 vCPUs (AMD EPYC).", "Together these used 31 vCPU-minutes."]}}